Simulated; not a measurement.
{"formula": "AgGaSe2", "space_group": "I-42d", "property": "the electronic and static permittivities, Born charges and optical vibrations at Γ", "method": {"name": "the dielectric response, starting from the crystal as relaxed in r²SCAN", "program": "our DFT code", "run_in": "r²SCAN", "as_run": ["Our DFT code calculated the response to a field and the vibrations at Γ by perturbation theory in r²SCAN, for the relaxed crystal. The k-mesh may be coarse for the vibrations. It wasn't refined further, since a small error in their forces would change the static permittivity by under 4%."], "by_quantity": ["birefringence: r²SCAN, of the electrons alone, at long wavelengths; in size", "refractive index: r²SCAN, of the electrons alone, at long wavelengths"], "in_general": "Perturbation theory gives the electronic permittivity and, except in most magnets, the Born charges. Where it can't take the ground state's functional, another stands in. Harmonic vibrations give the ions' part. Against measurements, r²SCAN's electronic permittivity was typically 5% off (HSE06's 2%), at worst 31% high or 66% low, and the top frequency 3%. Across 120 crystals, r²SCAN's static permittivity was typically 4% off below 20, and 21% above. Our DFT code gives the electrons' response and force constants. A repeat uses VASP. Our own scripts take slopes where runs give only forces or Berry phases, impose symmetry and sum rules, find the modes, and apply Gonze and Lee's formulas.", "caveats": ["In our tests r²SCAN's ε∞ was 7% above measurement in GaAs, but 29% in Cu₂O, whose band edge has d states."]}, "notes": ["Our DFT code calculated the response to a field and the vibrations at Γ by perturbation theory in r²SCAN, for the relaxed crystal. The k-mesh may be coarse for the vibrations. It wasn't refined further, since a small error in their forces would change the static permittivity by under 4%."], "caution": "Some of these results are doubtful; see the notes after them.", "values": {"electronic_permittivity": 7.77, "static_permittivity": 10.6, "refractive_index": 2.787, "birefringence": 0.02, "lowest_optical_vibration_at_Γ_in_cm⁻¹": 25, "highest_vibration_at_Γ_without_the_longitudinal_shift_in_cm⁻¹": 240, "highest_vibration_at_Γ_with_the_longitudinal_shift_in_cm⁻¹": 263}, "structure": {"cell": {"a": 6.016, "c": 10.995}, "sites": [["Ag", "4a", 0, 0, 0], ["Ga", "4b", 0, 0, 0.5], ["Se", "8d", 0.2823, 0.25, 0.125]], "relaxed_in": "r²SCAN", "starting_structure": "a measured one from the Crystallography Open Database"}, "notes_on_the_results": {"notes": ["Electronic permittivity ε∞, with the ions held: 7.81 in the plane of a and b and 7.69 along c, with a mean of 7.77. Well below the gap and above the vibrations, the mean gives a refractive index of 2.787, and the birefringence is 0.020, with the lower index for a field along c. In r²SCAN, whose gaps are usually too narrow, the least direct gap is only 0.84 eV, so the index and the figures that follow from it may be too large. In our tests r²SCAN's ε∞ was 7% above measurement in GaAs, but 29% in Cu₂O, whose band edge has d states.", "Born charges in e, as means over directions: Ag +1.20, Ga +2.72, Se −1.96 (principal values −2.83, −1.73 and −1.32).", "Static permittivity, with the ions free and the cell held: 10.6 in the plane of a and b and 10.6 along c, with a mean of 10.6. Of the 2.84 that the ions add to the mean, 1.13 comes from the vibration at 237 cm⁻¹ (kinetic energy 58% Ga and 42% Se), 0.49 from that at 238 cm⁻¹ (60% Se and 40% Ga) and 0.48 from that at 147 cm⁻¹ (72% Se, 18% Ag and 10% Ga). The lowest vibration that adds 0.1 or more is at 81 cm⁻¹ (37% Ag, 35% Ga and 28% Se), and adds 0.11. The polar vibrations' mean frequency, weighted by what each adds and taken over inverse squares, is 170 cm⁻¹. That leaves out those under 81 cm⁻¹, which together add only 0.10.", "Optical vibrations at Γ, without the longitudinal shift, in cm⁻¹: 25* (×2), 54*, 55, 81* (×2), 130* (×2), 147*, 152, 154, 154* (×2), 172, 203, 233, 237* (×2), 238*, 240* (×2). Those marked * are infrared-active. The lowest one's kinetic energy is 66% Ag and 30% Se, and the highest one's 51% Ga and 49% Se. With the field that a long polar wave brings, the highest frequency in any direction is 263 cm⁻¹, and that vibration's kinetic energy is 57% Ga and 43% Se."], "on_the_method": {"caveats": ["In r²SCAN, whose gaps are usually too narrow, the least direct gap is only 0.84 eV, so the index and the figures that follow from it may be too large."]}}, "run_times": {"this_calculation": ["Our DFT code, r²SCAN DFPT Γ-point phonons, permittivity and Born charges with their ground state (8 atoms, 5×5×5 k-mesh, 10×10×10 k-mesh for the field's response in a reduced basis): 6.1 min on 16 vCPUs (AMD EPYC)."]}}